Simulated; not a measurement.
{"formula": "KHoBeF6", "space_group": "P2_1/m", "property": "dielectric response", "method": {"name": "r²SCAN perturbation theory, at 0 K", "program": "our DFT code", "known_error": "In our tests against measurements, in r²SCAN, electronic permittivities of main-group and closed-shell compounds were typically 4% too high (65 crystals), and static ones under 20 were 4% off (85, mostly measured at room temperature), but no tested crystal had 4f in the core without being an oxide."}, "notes": ["The indices and the reflectance, at normal incidence, hold well below the gap and above the vibrations, and the polarisability is by Clausius and Mossotti's relation. A single permittivity is a mean over directions, and the single index and the reflectance follow from the mean electronic permittivity. The principal indices are listed lowest first, and the birefringence is their spread.", "Tensors have x along a and y in the plane of a and b, and a Born tensor is that of the atom at its site's listed position, with a row for each direction of the field. An element's sites are numbered in the structure's order.", "The listed frequencies are harmonic, at Γ and transverse, with each degenerate set given once. Stability away from Γ wasn't calculated.", "The remaining notes are on the crystal's structure and ground state.", "Ho is calculated as trivalent, with its 4f electrons held in the core, so their moment and levels are left out. Its PAW file is pslibrary's, regenerated with an added f projector that was set by agreement with VASP.", "The gap in r²SCAN is usually too narrow, but the 4f levels that are left out, above all Pr's and Tb's, can really lie inside a wide gap, and make the real one narrower still."], "values": {"static_permittivity": 7.05, "electronic_permittivity": 2.13, "ionic_permittivity": 4.93, "refractive_index": 1.46, "principal_refractive_indices": [1.451, 1.453, 1.47], "birefringence": 0.019, "reflectance_below_the_gap": 0.035, "electronic_polarisability_Å3_per_formula_unit": 7.57, "static_permittivity_tensor": [[6.55, 0, 0.54], [0, 7.38, 0], [0.54, 0, 7.23]], "electronic_permittivity_tensor": [[2.11, 0, 0], [0, 2.16, 0], [0, 0, 2.11]], "born_charges_e": [{"site": "K", "mean": 1.21, "tensor": [[1.26, 0, -0.02], [0, 1.19, 0], [-0.02, 0, 1.17]]}, {"site": "Ho", "mean": 3.57, "tensor": [[3.35, 0, -0.03], [0, 3.84, 0], [0.08, 0, 3.51]]}, {"site": "Be", "mean": 1.94, "tensor": [[1.95, 0, 0.1], [0, 1.94, 0], [-0.16, 0, 1.93]]}, {"site": "F1", "mean": -1.08, "tensor": [[-1.52, 0, 0.37], [0, -0.71, 0], [0.44, 0, -1.02]]}, {"site": "F2", "mean": -1.09, "tensor": [[-1.34, 0, -0.37], [0, -0.82, 0], [-0.32, 0, -1.11]]}, {"site": "F3", "mean": -1.11, "tensor": [[-0.76, 0.01, -0.02], [-0.01, -1.4, 0.5], [0.02, 0.48, -1.17]]}, {"site": "F4", "mean": -1.16, "tensor": [[-1.1, -0.09, -0.01], [-0.1, -1.31, -0.39], [-0.02, -0.38, -1.07]]}], "infrared_active_frequencies_cm-1": [64, 99, 107, 122, 156, 159, 190, 195, 205, 213, 236, 241, 260, 281, 301, 330, 394, 406, 431, 466, 603, 782, 804, 861], "permittivity_that_each_adds": [0.29, 0.73, 0.29, 0.83, 0.02, 0.01, 0.55, 0.57, 0.29, 0.12, 0.11, 0.02, 0.0, 0.04, 0.35, 0.2, 0.0, 0.13, 0.0, 0.01, 0.0, 0.14, 0.12, 0.11], "other_optical_frequencies_cm-1": [64, 98, 108, 114, 115, 115, 146, 148, 156, 182, 191, 209, 212, 252, 294, 302, 346, 347, 381, 399, 404, 423, 429, 624, 782, 804, 860], "highest_polar_longitudinal_frequency_cm-1": 934}, "structure": {"cell": {"a": 6.29, "b": 5.781, "c": 6.936, "beta": 112.89}, "sites": [["K", "2e", 0.0701, 0.25, 0.2078], ["Ho", "2e", 0.3867, 0.25, 0.8212], ["Be", "2e", 0.7668, 0.25, 0.5357], ["F", "2e", 0.5509, 0.25, 0.5856], ["F", "2e", 0.9878, 0.25, 0.7413], ["F", "4f", 0.2291, 0.5351, 0.5964], ["F", "4f", 0.3202, 0.5019, 0.0377]], "relaxed_in": "r²SCAN", "starting_structure": "a calculated one from the Materials Project"}, "ground_state": {"method": "r²SCAN", "program": "our DFT code", "energy_above_hull_meV_per_atom": 0, "magnetic_order_without_4f_moments": "none"}, "notes_on_the_results": {"notes": ["Of the 4.93 that the ions add to the mean permittivity, 0.83 comes from the vibration at 122 cm⁻¹ (kinetic energy 60% K and 37% F), 0.73 from that at 99 cm⁻¹ (87% K) and 0.57 from that at 195 cm⁻¹ (77% F and 22% Ho). The lowest vibration that adds 0.1 or more is at 64 cm⁻¹ (92% F), and adds 0.29. The polar vibrations' mean frequency, weighted by what each adds and taken over inverse squares, is 134 cm⁻¹.", "The lowest optical vibration's kinetic energy is 93% F, and the highest one's 77% Be and 23% F.", "The structure's symmetry forbids piezoelectricity."]}, "run_times": {"this_property": ["Our DFT code, r²SCAN DFPT Γ-point phonons, permittivity and Born charges with their ground state (18 atoms, 40 k-points): 3.2 min on 16 vCPUs (AMD EPYC)."]}}